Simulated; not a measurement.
{"formula": "NaB15", "space_group": "Imma", "property": "relaxed structure and ground state", "method": {"name": "r²SCAN", "program": "dft", "in_general": "The crystal is relaxed with density functional theory in a plane-wave PAW code, using r²SCAN, a meta-GGA functional, with spin. DFT starts from a learned potential's guess (PET-MAD or PET-OMat) where that lies near the starting structure, and from the starting structure too where the guess goes far. A few collinear magnetic orders are tried wherever a moment survives, and the relaxation keeps the starting symmetry unless such an order lowers it. All this is at 0 K, for perfectly ordered crystals, without zero-point energy, spin–orbit coupling, a Hubbard U or long-range dispersion forces."}, "structure": {"cell": {"a": 5.837, "b": 10.263, "c": 8.425}, "sites": [["Na", "4e", 0, 0.25, 0.162], ["B", "4e", 0, 0.25, 0.7556], ["B", "8h", 0, 0.1025, 0.6513], ["B", "8h", 0, 0.1453, 0.8964], ["B", "8h", 0, 0.1648, 0.4523], ["B", "16j", 0.1605, 0.047, 0.3344], ["B", "16j", 0.2473, 0.0815, 0.5357]], "relaxed_in": "r²SCAN", "starting_structure": "a calculated one from the Materials Project", "before_relaxation": {"space_group": "Imma", "cell": {"a": 5.837, "b": 10.263, "c": 8.427}, "sites": [["Na", "4e", 0, 0.25, 0.1617], ["B", "4e", 0, 0.25, 0.7557], ["B", "8h", 0, 0.1026, 0.6514], ["B", "8h", 0, 0.1452, 0.8965], ["B", "8h", 0, 0.1648, 0.4522], ["B", "16j", 0.1605, 0.0471, 0.3343], ["B", "16j", 0.2473, 0.0815, 0.5357]]}}, "values": {"volume_Å3_per_atom": 7.89, "density_g_per_cm3": 2.44, "formation_energy_eV_per_atom": -0.075, "cohesive_energy_eV_per_atom": 5.95, "band_gap_eV": 0.0, "magnetic_order": "none"}, "notes_on_the_results": {"notes": ["Relaxed NaB₁₅: space group Imma, 32 atoms in the primitive cell, 7.89 Å³ per atom, 2.44 g/cm³", "Neighbours: Na has 16 B at 2.48 to 2.88 Å [4 more B at 3.20 Å]. B1 has 4 B (2 at 1.60 and 2 at 1.75 Å). B2 has 7 B (6 at 1.75 to 1.80 and 1 at 2.11 Å). B3 has 5 B (3 at 1.60 to 1.71 and 2 at 2.11 to 2.15 Å) and 1 Na at 2.48 Å. B4 has 6 B (1 at 1.75, 1 at 1.79 and 4 at 1.82 Å) and 1 Na at 2.60 Å. B5 has 6 B at 1.77 to 1.87 Å and 2 Na at 2.71 and 2.88 Å. B6 has 6 B at 1.71 to 1.82 Å and 1 Na at 2.82 Å. The shortest Na–Na distance is 3.27 Å.", "Formation energy: −0.075 eV per atom, from bcc Na (space group Im-3m) and α-rhombohedral B (space group R-3m).", "Magnetism: no moments survive from a start with parallel spins.", "Band gap (r²SCAN): none, as the valence and conduction bands overlap, by at least 0.03 eV. The density of states at the Fermi level, averaged over about 0.1 eV, is under 0.02 per eV per atom."]}, "run_times": {"this_calculation": ["The learned potential PET-MAD, first guess at the structure, which DFT may not use (32 atoms): 14 s on 4 vCPUs (Intel Xeon).", "r²SCAN single point, 3 runs (32 atoms, 45 k-points): from 5 s (light settings) to 11 s (spin-polarised) on 4 vCPUs (AMD EPYC), summing to 25 s.", "r²SCAN single point, 2 runs (32 atoms): 5 s (192 k-points) and 24 s (360 k-points) on 16 vCPUs.", "r²SCAN relaxation (32 atoms, 75 k-points, 8 steps): 5 s on 16 vCPUs (AMD EPYC).", "r²SCAN single point with band energies, 4 runs (32 atoms, 192 k-points): from 5 s (bands at 18 k-points) to 44 s (bands at 517 k-points) on 16 vCPUs (AMD EPYC), summing to 69 s.", "Together these used 30 vCPU-minutes."]}}